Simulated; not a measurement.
{"formula": "Mg2Ag7Al2", "space_group": "Imm2", "property": "electric field gradients and quadrupole couplings", "method": {"name": "r²SCAN", "program": "dft", "known_error": "In our tests on 74 crystals, 83 quadrupole couplings of various elements lay typically 10% from the measured ones, and within 25% four times in five, though small ones can be far off."}, "notes": ["The gradients are for atoms at rest. Vzz is the tensor's principal value of largest size. A coupling is the size of eQVzz/h, for the isotope's tabulated quadrupole moment Q (Stone, IAEA, INDC(NDS)-0833, 2021). A site's number counts its element's sites in the structure's order."], "caution": "Some of these results are doubtful; see the notes after them.", "values": {"sites": {"Mg": {"Vzz_1e21_V_per_m2": -0.97, "asymmetry": 0.91, "isotope": "25Mg", "quadrupole_coupling_size_MHz": 4.67, "highest_NQR_line_MHz": 1.25}, "Ag1": {"Vzz_1e21_V_per_m2": 1.18, "asymmetry": 0.65}, "Ag2": {"Vzz_1e21_V_per_m2": 1.36, "asymmetry": 0.69}, "Ag3": {"Vzz_1e21_V_per_m2": 5.58, "asymmetry": 0.89}, "Ag4": {"Vzz_1e21_V_per_m2": -5.53, "asymmetry": 0.9}, "Al1": {"Vzz_1e21_V_per_m2": 0.29, "asymmetry": 0.25, "Vzz_axis": "along a", "isotope": "27Al", "quadrupole_coupling_size_MHz": 1.02, "highest_NQR_line_MHz": 0.302}, "Al2": {"Vzz_1e21_V_per_m2": 1.44, "asymmetry": 0.44, "Vzz_axis": "along a", "isotope": "27Al", "quadrupole_coupling_size_MHz": 5.11, "highest_NQR_line_MHz": 1.48}}}, "structure": {"cell": {"a": 4.518, "b": 12.22, "c": 6.929}, "sites": [["Mg", "4d", 0, 0.2112, 0], ["Ag", "2a", 0, 0, 0.1651], ["Ag", "4d", 0, 0.1498, 0.4898], ["Ag", "4d", 0, 0.3607, 0.7023], ["Ag", "4d", 0, 0.3694, 0.2961], ["Al", "2a", 0, 0, 0.7757], ["Al", "2b", 0, 0.5, 0.9915]], "relaxed_in": "r²SCAN", "starting_structure": "a calculated one from the Alexandria database"}, "ground_state": {"method": "r²SCAN", "program": "dft", "energy_above_hull_meV_per_atom": 56, "magnetic_order": "none"}, "notes_on_the_results": {"notes": ["At Al1, a coarser mesh of k-points changes the gradient by 19%.", "By Löwdin's projections, Al1's p orbital along the axis of Vzz holds 0.91 electrons, and the two across it 1.02 each on average; Al2's p orbital along the axis of Vzz holds 0.90 electrons, and the two across it 1.03 each on average. These counts move charge from anions to cations, so they compare only between sites with like neighbours, and to about 0.03 electron. In our tests an imbalance of under 0.2 electron followed the gradient poorly.", "At Mg, Ag1, Ag2, Ag3 and Ag4, a coarser mesh of k-points may change the gradient by up to a quarter, or by 0.04 × 10²¹ V/m² where it is small.", "Where the asymmetry is near 1, Vzz's sign and axis say little."]}, "run_times": {"this_property": ["r²SCAN single point with electric field gradients (11 atoms, 1,080 k-points): 45 s on 16 vCPUs (Intel Xeon).", "r²SCAN single point with electric field gradients (11 atoms, 480 k-points): 66 s on 4 vCPUs (Intel Xeon).", "r²SCAN single point (11 atoms, 480 k-points): 2.6 min on 4 vCPUs (Intel Xeon).", "Together these used 27 vCPU-minutes."]}}